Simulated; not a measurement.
{"formula": "Ba3Ga3TaSi2O14", "space_group": "P321", "property": "quasiparticle band gap", "method": {"name": "G₀W₀ from r²SCAN, without phonons or spin–orbit coupling, but for the values that name the coupling", "program": "dft", "known_error": "In our tests on 47 oxides of early transition metals, G₀W₀ from r²SCAN was nearly always too wide: by 0.3 eV on average against ten band gaps, and by 1.2 against 37 edges of absorption. With Ti, V or Cr that is probably partly because our basis is incomplete."}, "notes": ["For the gap with spin–orbit coupling, each band edge is moved as the coupling moves it in r²SCAN.", "Excitons absorb light below this gap: by some tens of meV in a covalent semiconductor, by up to several tenths of an eV in an oxide, and by 1 to 4 eV where molecular ions or separate groups, such as NO₂⁻ or VO₄³⁻, hold them.", "The DFT code gives the quasiparticle levels, and our own scripts extrapolate them in plane waves and k-points and interpolate them onto a denser mesh of k-points."], "caution": "Some of these results are doubtful; see the notes after them.", "structure": {"cell": {"a": 8.538, "c": 5.195}, "sites": [["Ba", "3e", 0.4311, 0, 0], ["Ga", "3f", 0.7441, 0, 0.5], ["Ta", "1a", 0, 0, 0], ["Si", "2d", "1/3", "2/3", 0.4808], ["O", "2d", "1/3", "2/3", 0.7878], ["O", "6g", 0.1074, 0.2171, 0.7741], ["O", "6g", 0.176, 0.7014, 0.3553]], "relaxed_in": "r²SCAN", "starting_structure": "a measured one from the Crystallography Open Database"}, "values": {"band_gap_eV": 6.45, "gap_type": "indirect", "valence_top_at": "K", "conduction_bottom_at": "Γ", "least_direct_gap_eV": 6.54, "least_direct_gap_at": "Γ", "numerical_error_eV": 0.08, "quasiparticle_weight_at_valence_top": 0.77, "quasiparticle_weight_at_conduction_bottom": 0.83, "gap_between_the_same_states_in_r²SCAN_eV": 4.51, "gap_between_the_same_states_with_bare_exchange_eV": 14.6, "band_gap_with_spin_orbit_eV": 6.44, "least_direct_gap_with_spin_orbit_eV": 6.54}, "ground_state": {"method": "r²SCAN", "program": "dft", "energy_above_hull_meV_per_atom": 0, "band_gap_eV": 4.51, "band_gap_with_spin_orbit_eV": 4.5, "magnetic_order": "none"}, "notes_on_the_results": {"notes": ["Those differ slightly, which adds to the error of any difference between the runs, and can by itself fail a check.", "On 18 k-points, with the screening and the empty bands cut off at 100 eV, G₀W₀'s gap is an unconverged 6.08 eV. Extrapolating the mesh, from 9 and 18 points, changes that by −0.02 eV. Extrapolating the basis, by runs with harder PAW files and cutoffs of up to 260 eV on a coarser mesh, and by a remainder that is fitted to higher cutoffs in small cells, changes it by +0.39 eV. The numerical error is about ±0.08 eV, mostly from the basis.", "Spin–orbit coupling changes r²SCAN's gap by under 0.02 eV."]}, "run_times": {"this_property": ["G₀W₀@r²SCAN quasiparticle energies with their ground state, 2 runs (23 atoms, 832 bands, 100 eV screening cutoff): 14 s (2 k-points) and 43 s (9 k-points) on 4 vCPUs (AMD EPYC).", "G₀W₀@r²SCAN quasiparticle energies with their ground state (23 atoms, 18 k-points, 832 bands, 100 eV screening cutoff): 34 s on 16 vCPUs (AMD EPYC).", "G₀W₀@r²SCAN quasiparticle energies with their ground state (23 atoms, 2 k-points, 907 bands, 105 eV screening cutoff): 3.8 min on 4 vCPUs (AMD EPYC).", "G₀W₀@r²SCAN quasiparticle energies with their ground state, 2 runs (23 atoms, 2 k-points): 3.3 min (1,684 bands, 165 eV screening cutoff) and 13 min (3,228 bands, 260 eV screening cutoff) on 16 vCPUs (AMD EPYC).", "r²SCAN single point with band energies (23 atoms, 36 k-points, bands at 5 k-points): 19 s on 4 vCPUs (AMD EPYC).", "r²SCAN+SOC single point with band energies (23 atoms, 36 k-points, with a search for the band edges over many further k-points): 25 s on 16 vCPUs (AMD EPYC).", "Together these used 4.8 vCPU-hours."]}}